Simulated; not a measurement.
{"material": "amorphous SiO₂/largely crystalline HfO₂ with an oxide layer of 75% La and 25% Li", "family": "dipole layers between amorphous silica and largely crystalline hafnia", "design": {"dopant": "La", "codopant": "Li", "share": 25}, "added_cations_1e14_per_cm2": {"La": 5.44, "Li": 1.81}, "method": "Learned potentials made this structure. NEP89 quenched the two films, and PET-MAD relaxed them, and then, with every mass set to 25 u, melted the middle of the stack at 5000 K, held it at 3200 K for 4.5 ps, cooled it to 1400 K in 9 ps and then to 100 K, and relaxed it. r²SCAN at 500 eV (PAW, Γ point, dipole correction) then relaxed it for up to 12 steps, towards 0.12 eV/Å. Atoms tagged 0 stayed where the potentials put them, and those tagged 2 moved as one body. The undoped stacks' and crystalline oxides' values were calculated beforehand in the DFT code, with the same PAW files. A threshold shift is the vacuum step of a blank, which is the same stack with a layer of HfO₂, less this stack's.", "check_against_measurements": "This method missed its check: for six elements, differences between mean shifts were 0.32 V off, where 0.25 was allowed and predicting no change gives 0.44. That supports a large change's direction, and not its size. The other quantities are unchecked. No measured shift was compared for Li.", "limits": "There is no silicon channel, gate metal or fixed charge, and the layer was put at the interface by hand. The potentials have no explicit long-range electrostatics. PET-MAD's energies favour large dipoles more than r²SCAN's do, so it probably exaggerates differences between layers. The slab's free faces can set its gap. The melt's height is fixed by an assumed volume for each oxide, which the added thickness mostly repeats.", "note": "This is one small glass. Its step scatters from glass to glass by 0.6 to 1.2 V, depending on the layer, so only the mean of many is a prediction. A state's shares are as the DFT code divides it among the atoms, and another division would give other shares.", "zero_of_the_shifts": "The blank only adds HfO₂ to HfO₂, which should shift nothing, yet its vacuum step lies 0.26 ± 0.05 V from that of the stack with no layer, for an unknown cause. So the zero of these shifts is unsure by about that much, and those from the blank were mostly more negative than the measured ones.", "threshold_shift_of_all_cells_V": {"mean": -0.738, "standard_error": 0.068, "cells": 127, "mean_from_the_stack_with_no_layer": -0.471}, "r2SCAN": {"vacuum_step_hafnia_less_silica_eV": -0.913, "slab_gap_eV": 4.291, "highest_filled_state_shares": {"O": 0.94, "Si": 0.0, "Hf": 0.03, "La": 0.03, "Li": 0.0}, "lowest_empty_state_shares": {"O": 0.4, "Si": 0.0, "Hf": 0.6, "La": 0.0, "Li": 0.0}, "threshold_shift_V": -0.68, "largest_force_left_eV_per_angstrom": 0.853, "dopants": {"La": {"effective_coordination_number": 5.75, "oxygen_bond_angstrom": 2.46, "share_of_its_oxygens_on_Si": 0.36, "share_of_its_oxygens_on_Hf": 0.71}, "Li": {"effective_coordination_number": 2.94, "oxygen_bond_angstrom": 1.944, "share_of_its_oxygens_on_Si": 0.83, "share_of_its_oxygens_on_Hf": 0.17}}, "Si_O_Si_bridges": 45, "oxygens_on_one_Si": 7, "O_O_bonds": 0}, "structure_from_the_learned_potentials": {"cell_angstrom": [10.5, 10.5, 29.0], "elements": "O O O Si O O Si O O Si Si Si O O Si Si O Si O Si O Si Si Si O O Si O Si O O O Si Si O O Si O O Si O O Si O O O O O O O O O O Si O Si Si O O Si O O O O O O O O Si O O O O O O O Hf Hf Hf Hf Hf Hf O Hf O Hf O O O O Hf O Hf O O O Hf O O Hf O O O O O O Hf Hf O O O O Hf Hf O O O O O O O O O O Hf O O O O O Hf Hf Hf Hf O Hf O Hf O O O O O Hf O O O La La La La O La Li Li O O O La O O O", "tags": "100100001000001110111101111100100010100001000010111100110001100001110101211222212111111212221122221122111111212121212111212221212211222212121221111111111111111111", "positions_angstrom": [[0.925, 0.12, 12.565], [1.394, 6.51, 7.507], [8.62, 4.161, 5.25], [0.709, 6.618, 11.127], [8.257, 10.079, 8.789], [5.277, 7.773, 5.721], [3.845, 8.242, 6.289], [9.301, 0.424, 6.688], [3.142, 9.412, 12.718], [4.896, 7.31, 9.0], [1.675, 0.043, 8.875], [8.517, 4.153, 8.377], [9.757, 8.275, 7.421], [2.667, 0.768, 7.838], [8.417, 9.994, 10.376], [6.564, 1.59, 11.015], [4.249, 10.292, 14.911], [6.628, 7.547, 6.575], [4.492, 5.908, 9.723], [2.444, 0.159, 11.965], [4.008, 2.223, 9.95], [5.882, 9.215, 11.292], [4.367, 3.67, 6.292], [3.328, 9.074, 14.345], [9.898, 9.614, 10.814], [10.336, 5.348, 11.582], [8.757, 4.833, 11.502], [0.588, 7.836, 12.227], [2.022, 5.938, 6.124], [6.277, 7.185, 8.142], [5.652, 0.238, 10.798], [3.202, 4.806, 6.158], [3.911, 0.792, 6.827], [8.727, 9.536, 7.339], [6.55, 2.43, 9.617], [3.847, 7.892, 7.893], [10.429, 9.305, 12.333], [3.892, 2.138, 5.869], [4.679, 3.568, 7.882], [0.535, 7.675, 8.227], [0.061, 2.708, 6.418], [8.674, 3.365, 12.097], [7.195, 4.681, 5.92], [7.486, 8.92, 6.507], [1.434, 8.998, 8.471], [0.747, 5.16, 5.407], [9.716, 3.464, 15.084], [3.81, 9.864, 6.047], [0.105, 7.098, 9.686], [8.041, 0.887, 11.184], [4.002, 7.628, 14.666], [3.097, 1.597, 12.318], [7.202, 4.192, 7.458], [10.064, 4.243, 6.069], [7.794, 5.984, 12.107], [3.792, 5.683, 11.209], [5.148, 2.332, 8.81], [7.341, 6.294, 5.859], [0.371, 0.977, 8.674], [4.067, 2.614, 11.517], [2.293, 10.492, 10.369], [2.702, 7.331, 5.535], [9.688, 4.899, 7.52], [8.979, 2.593, 8.494], [5.714, 4.137, 5.442], [2.282, 6.288, 11.069], [3.542, 4.116, 11.606], [8.361, 4.881, 9.829], [9.943, 1.676, 7.542], [5.898, 9.142, 12.889], [5.21, 1.019, 7.823], [4.997, 8.304, 10.283], [9.905, 0.903, 23.75], [9.603, 7.391, 19.419], [4.344, 1.543, 18.613], [1.156, 3.296, 21.735], [2.908, 4.714, 22.216], [1.156, 2.051, 23.322], [8.162, 7.296, 23.326], [9.89, 0.706, 18.252], [6.408, 4.715, 22.215], [8.118, 3.325, 19.572], [8.224, 4.851, 18.05], [10.09, 5.846, 18.27], [0.821, 4.211, 17.778], [6.254, 0.65, 18.36], [6.699, 7.354, 19.169], [8.167, 8.545, 21.743], [7.246, 8.819, 15.288], [1.158, 5.824, 21.935], [9.909, 9.96, 22.228], [1.159, 8.545, 21.742], [1.052, 3.199, 19.596], [9.915, 9.856, 20.103], [9.912, 8.592, 23.705], [2.907, 8.594, 23.698], [8.157, 2.049, 23.32], [2.905, 3.346, 23.691], [4.602, 6.26, 12.445], [6.197, 5.744, 17.929], [9.906, 3.345, 23.696], [4.656, 0.575, 21.932], [9.984, 4.591, 20.067], [6.33, 9.77, 20.097], [10.414, 6.74, 16.538], [4.405, 6.779, 18.198], [4.766, 8.398, 19.42], [1.046, 3.79, 15.816], [4.659, 5.828, 21.927], [0.759, 9.489, 17.861], [6.405, 3.345, 23.686], [2.914, 4.013, 19.996], [2.905, 9.962, 22.225], [6.289, 10.423, 14.768], [2.912, 6.151, 23.744], [6.389, 4.621, 20.066], [8.159, 0.572, 21.936], [1.48, 6.759, 18.794], [5.443, 3.916, 17.759], [4.905, 9.589, 17.902], [2.907, 0.905, 23.747], [1.314, 1.578, 18.474], [1.155, 0.573, 21.938], [4.654, 3.302, 21.732], [6.407, 9.963, 22.224], [6.508, 2.042, 19.862], [6.409, 6.152, 23.743], [1.961, 9.072, 15.249], [8.163, 3.296, 21.734], [8.16, 5.825, 21.932], [8.11, 8.672, 19.661], [4.79, 3.23, 19.557], [4.656, 2.051, 23.316], [4.66, 7.298, 23.322], [9.908, 6.15, 23.748], [9.909, 4.711, 22.22], [8.11, 2.07, 17.907], [1.159, 7.297, 23.327], [8.143, 9.915, 18.096], [6.41, 8.594, 23.696], [2.915, 9.221, 19.943], [4.658, 8.55, 21.74], [6.405, 0.905, 23.745], [1.022, 8.513, 19.584], [7.427, 8.779, 10.836], [2.075, 2.212, 15.615], [2.176, 5.264, 15.167], [9.556, 1.749, 13.52], [9.68, 8.96, 15.821], [2.846, 0.555, 16.987], [6.353, 6.927, 13.949], [9.766, 2.106, 19.797], [2.46, 6.983, 16.64], [7.614, 6.81, 10.39], [3.236, 6.074, 13.82], [9.885, 0.671, 16.23], [6.544, 5.694, 15.958], [7.445, 1.434, 14.166], [7.405, 3.178, 16.018], [9.381, 9.528, 13.494], [6.124, 1.11, 16.395], [5.631, 2.45, 12.051]]}, "structure_after_r2SCAN": {"cell_angstrom": [10.5, 10.5, 29.0], "elements": "O O O Si O O Si O O Si Si Si O O Si Si O Si O Si O Si Si Si O O Si O Si O O O Si Si O O Si O O Si O O Si O O O O O O O O O O Si O Si Si O O Si O O O O O O O O Si O O O O O O O Hf Hf Hf Hf Hf Hf O Hf O Hf O O O O Hf O Hf O O O Hf O O Hf O O O O O O Hf Hf O O O O Hf Hf O O O O O O O O O O Hf O O O O O Hf Hf Hf Hf O Hf O Hf O O O O O Hf O O O La La La La O La Li Li O O O La O O O", "tags": "100100001000001110111101111100100010100001000010111100110001100001110101211222212111111212221122221122111111212121212111212221212211222212121221111111111111111111", "positions_angstrom": [[0.837, 0.029, 12.523], [1.394, 6.51, 7.507], [8.62, 4.161, 5.25], [0.526, 6.458, 11.09], [8.257, 10.079, 8.789], [5.277, 7.773, 5.721], [3.845, 8.242, 6.289], [9.301, 0.424, 6.688], [2.972, 9.265, 12.59], [4.896, 7.31, 9.0], [1.675, 0.043, 8.875], [8.517, 4.153, 8.377], [9.757, 8.275, 7.421], [2.667, 0.768, 7.838], [8.443, 10.046, 10.374], [6.852, 1.971, 11.139], [3.949, 10.324, 14.718], [6.628, 7.547, 6.575], [4.404, 5.94, 9.704], [2.366, 0.106, 11.938], [3.98, 2.133, 9.9], [5.887, 9.403, 11.178], [4.367, 3.67, 6.292], [3.117, 9.024, 14.218], [9.898, 9.485, 10.752], [10.08, 5.204, 11.564], [8.45, 4.826, 11.385], [0.463, 7.67, 12.207], [2.022, 5.938, 6.124], [6.277, 7.185, 8.142], [5.886, 0.461, 10.833], [3.202, 4.806, 6.158], [3.911, 0.792, 6.827], [8.727, 9.536, 7.339], [6.532, 2.594, 9.626], [3.847, 7.892, 7.893], [10.371, 9.176, 12.28], [3.892, 2.138, 5.869], [4.679, 3.568, 7.882], [0.535, 7.675, 8.227], [0.061, 2.708, 6.418], [7.972, 3.313, 11.769], [7.195, 4.681, 5.92], [7.486, 8.92, 6.507], [1.434, 8.998, 8.471], [0.747, 5.16, 5.407], [9.186, 3.603, 14.675], [3.81, 9.864, 6.047], [0.019, 7.024, 9.641], [8.243, 0.963, 11.138], [3.784, 7.598, 14.572], [3.089, 1.504, 12.294], [7.202, 4.192, 7.458], [10.064, 4.243, 6.069], [7.598, 6.048, 11.991], [3.623, 5.573, 11.114], [5.148, 2.332, 8.81], [7.341, 6.294, 5.859], [0.371, 0.977, 8.674], [4.036, 2.54, 11.457], [2.278, 10.482, 10.349], [2.702, 7.331, 5.535], [9.688, 4.899, 7.52], [8.979, 2.593, 8.494], [5.714, 4.137, 5.442], [2.084, 6.096, 10.984], [3.393, 4.008, 11.475], [8.267, 4.995, 9.73], [9.943, 1.676, 7.542], [5.674, 9.196, 12.758], [5.21, 1.019, 7.823], [5.032, 8.425, 10.186], [9.387, 0.938, 23.391], [9.01, 7.597, 18.572], [3.775, 1.618, 18.183], [0.638, 3.331, 21.376], [2.39, 4.748, 21.857], [0.638, 2.085, 22.963], [7.644, 7.33, 22.966], [9.358, 0.782, 17.957], [5.89, 4.749, 21.856], [7.642, 3.362, 19.212], [7.729, 4.906, 17.744], [9.622, 5.835, 17.899], [0.376, 4.194, 17.436], [5.657, 0.677, 17.972], [6.176, 7.41, 18.888], [7.649, 8.579, 21.384], [6.929, 8.852, 15.154], [0.639, 5.858, 21.576], [9.39, 9.994, 21.869], [0.641, 8.58, 21.383], [0.56, 3.22, 19.257], [9.405, 9.874, 19.751], [9.394, 8.626, 23.346], [2.389, 8.628, 23.339], [7.639, 2.083, 22.961], [2.387, 3.381, 23.332], [4.389, 6.182, 12.36], [5.729, 5.774, 17.658], [9.388, 3.379, 23.337], [4.138, 0.61, 21.573], [9.494, 4.648, 19.698], [5.792, 9.834, 19.745], [10.073, 6.433, 16.052], [3.92, 6.814, 17.94], [4.258, 8.448, 19.109], [0.479, 4.028, 15.431], [4.141, 5.862, 21.568], [0.333, 9.539, 17.515], [5.887, 3.38, 23.327], [2.396, 4.052, 19.654], [2.387, 9.996, 21.866], [6.011, 10.447, 14.509], [2.394, 6.186, 23.385], [5.883, 4.653, 19.695], [7.641, 0.606, 21.577], [0.935, 6.774, 18.515], [4.807, 4.048, 17.414], [4.341, 9.632, 17.568], [2.389, 0.94, 23.388], [0.79, 1.611, 18.116], [0.637, 0.608, 21.578], [4.136, 3.336, 21.373], [5.889, 9.997, 21.865], [6.0, 2.096, 19.402], [5.891, 6.186, 23.384], [1.723, 9.051, 15.086], [7.645, 3.331, 21.375], [7.642, 5.859, 21.573], [7.569, 8.757, 19.309], [4.257, 3.274, 19.171], [4.138, 2.086, 22.957], [4.142, 7.332, 22.963], [9.39, 6.184, 23.389], [9.391, 4.746, 21.861], [7.814, 2.203, 17.521], [0.641, 7.331, 22.968], [7.601, 10.045, 17.788], [5.892, 8.628, 23.337], [2.391, 9.26, 19.6], [4.14, 8.584, 21.381], [5.887, 0.939, 23.386], [0.52, 8.561, 19.227], [7.427, 8.855, 10.867], [1.298, 2.349, 15.088], [1.897, 5.274, 14.871], [9.489, 1.536, 13.598], [9.238, 8.771, 15.716], [2.234, 0.631, 16.545], [6.125, 6.959, 13.751], [9.281, 2.127, 19.539], [2.128, 6.949, 16.392], [7.661, 6.994, 10.28], [3.047, 6.064, 13.658], [9.462, 0.595, 15.908], [6.165, 5.689, 15.685], [7.253, 1.36, 13.903], [7.0, 3.263, 15.611], [9.289, 9.385, 13.421], [5.731, 1.23, 16.068], [5.553, 2.586, 12.048]]}, "run_times": ["melt and quench of 2 cells with the learned potential PET-MAD, 64 runs (162 atoms): 2,010 to 5,324 s each on 4 vCPUs (AMD EPYC, Intel Xeon).", "r²SCAN relaxation, 127 runs (162 atoms): 122 to 1,111 s each on 16 vCPUs (AMD EPYC, Intel Xeon).", "HSE06 single point, 4 runs (162 atoms): 418 to 564 s each on 16 vCPUs (AMD EPYC)."]}